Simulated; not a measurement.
{"formula": "C6H11Cd2Cl5N2O3", "space_group": "P-1", "property": "spin–orbit splittings at the band edges", "method": {"name": "r²SCAN with spin–orbit coupling", "program": "dft", "known_error": "In our tests on 11 semiconductors with no atom heavier than tellurium, r²SCAN's split-off energies were typically 5% under the measured ones (in Carrier and Wei, arXiv:cond-mat/0403409), while its gaps are usually too narrow, and its spin splittings have had only one test against measurement (Sakano et al., arXiv:1205.3005)."}, "notes": ["The bands, and so the gap, were made self-consistent with spin–orbit coupling, with no atom moved.", "The crystal has an inversion, which with time reversal keeps every level twofold, so no band's spins are split.", "Coordinates of k are in the reciprocal axes of the conventional cell.", "The remaining notes are on the crystal's structure and ground state.", "The gap in r²SCAN+rVV10 is typically 20 to 30% too narrow, by our tests."], "values": {"r²SCAN_gap_without_the_coupling_eV": 4.73, "r²SCAN_gap_with_the_coupling_eV": 4.72, "valence_top_at": "near k = (0, 0.17, 0.37)", "conduction_bottom_at": "near k = (−0.06, 0.48, 0.1)", "valence_spin_splitting_meV": 0, "valence_spin_splitting_coefficient_α_eV_Å": 0, "conduction_spin_splitting_meV": 0, "conduction_spin_splitting_coefficient_α_eV_Å": 0}, "structure": {"cell": {"a": 7.478, "b": 10.089, "c": 10.269, "alpha": 73.44, "beta": 81.41, "gamma": 84.9}, "sites": [["N", "2i", 0.1843, 0.1914, 0.4764], ["N", "2i", 0.2366, -0.0084, 0.4371], ["H", "2i", -0.0118, 0.1005, 0.0844], ["H", "2i", 0.0348, 0.3546, 0.5345], ["H", "2i", 0.106, 0.3867, 0.3563], ["H", "2i", 0.1603, 0.1666, 0.2775], ["H", "2i", 0.2354, 0.132, 0.6866], ["H", "2i", 0.2154, 0.7886, 0.4323], ["H", "2i", 0.1855, 0.0562, 0.0314], ["H", "2i", 0.1936, 0.9179, 0.2751], ["H", "2i", 0.3033, 0.8748, 0.6364], ["H", "2i", 0.3781, 0.5703, 0.5118], ["H", "2i", 0.4096, 0.8711, 0.3314], ["Cd", "2i", 0.1517, 0.3511, 0.955], ["Cd", "2i", 0.3489, 0.6714, 0.0328], ["C", "2i", 0.1459, 0.3384, 0.458], ["C", "2i", 0.1893, 0.1237, 0.3814], ["C", "2i", 0.2305, 0.0999, 0.5958], ["C", "2i", 0.264, 0.974, 0.571], ["C", "2i", 0.2657, 0.8853, 0.3641], ["C", "2i", 0.3103, 0.4073, 0.4731], ["O", "2i", 0.1158, 0.1188, 0.0804], ["O", "2i", 0.2672, 0.5263, 0.4983], ["O", "2i", 0.4634, 0.3537, 0.4635], ["Cl", "2i", 0.0626, 0.6763, 0.2081], ["Cl", "2i", 0.1333, 0.6245, 0.8583], ["Cl", "2i", 0.3106, 0.9265, 0.9096], ["Cl", "2i", 0.3618, 0.3866, 0.1282], ["Cl", "2i", 0.4359, 0.316, 0.7975]], "relaxed_in": "r²SCAN+rVV10", "starting_structure": "a measured one from the Crystallography Open Database"}, "ground_state": {"method": "r²SCAN+rVV10", "program": "dft", "energy_above_hull_meV_per_atom": 146, "magnetic_order": "none"}, "notes_on_the_results": {"notes": ["Without the coupling, neither edge is a threefold level that lies clear of the other bands, so no split-off energy is given.", "The remaining notes are on the crystal's structure and ground state.", "Its volume ends 5% smaller than in the measured structure from which it began. The calculation leaves out thermal and zero-point expansion."]}, "run_times": {"this_property": ["r²SCAN single point, 2 runs (58 atoms): 6 s (12 k-points) and 25 s (60 k-points) on 16 vCPUs (AMD EPYC).", "r²SCAN single point with band energies, 2 runs (58 atoms, 12 k-points): 18 s (bands at 23 k-points) and 31 s (bands at 66 k-points) on 16 vCPUs (AMD EPYC).", "r²SCAN+SOC single point with band energies (58 atoms, 12 k-points, with a search for the band edges over many further k-points): 43 s on 16 vCPUs (AMD EPYC).", "Together these used 33 vCPU-minutes."]}}